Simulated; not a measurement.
{"formula": "RhSbS", "space_group": "P2_13", "property": "pair of antisites", "of": {"defect": "Rh and Sb on each other's sites", "charge": 0}, "method": {"name": "r²SCAN supercell, relaxed in a fixed cell", "program": "our DFT code", "known_error": "It wasn't checked against measurement; in our tests larger cells changed it by up to 0.52 eV, and may change it by more where the two atoms aren't neighbours or leave their sites."}, "notes": ["Two nearby atoms of unlike elements, from among Rh and Sb, were exchanged in a supercell of 72 atoms that repeats every 10.5 Å, and all atoms were relaxed in the fixed cell.", "Only the neutral defect was calculated, though in a crystal with a gap a charged one may cost less.", "The values leave out spin–orbit coupling."], "caution": "The crystal's structure or ground state is in some doubt; see the notes after the results.", "values": {"energy_to_exchange_two_nearby_atoms_eV": 4.9}, "structure": {"cell": {"a": 6.07}, "sites": [["Rh", "4a", 0.261, 0.261, 0.261], ["Sb", "4a", 0.6296, 0.6296, 0.6296], ["S", "4a", 0.8674, 0.8674, 0.8674]], "relaxed_in": "r²SCAN", "starting_structure": "a calculated one from the Materials Project"}, "ground_state": {"method": "r²SCAN", "program": "our DFT code", "energy_above_hull_meV_per_atom": 0, "magnetic_order": "none"}, "notes_on_the_results": {"notes": ["The pair is Rh–Sb (2.59 Å), whose exchange takes 4.90 eV.", "The mean distance to the atoms that were nearest to each site goes from 2.53 to 2.79 Å with Sb on Rh's site (1 Rh, 2 Sb and 3 S, which end at 2.53 to 3.05 Å) and from 2.57 to 2.46 Å with Rh on Sb's site (1 Sb, 2 Rh and 1 S, which end at 2.20 to 2.56 Å). Those atoms are each site's nearest before the swap, and needn't be so afterwards. The distances that shorten by 0.4 Å or more, to under 3.6 Å, are 1 Rh–Rh from 3.84 to 3.38 Å and 1 S–Sb from 3.95 to 3.53 Å.", "The crystal's gap in r²SCAN is 1.10 eV, and the swap leaves 2.0 electrons in it, about 0.7 eV above the valence band. Its empty levels lie down to about 0.2 eV under the conduction band.", "A learned potential (PET-OMat) gave DFT its first guess, and found no other low minimum by pushing the atoms around this pair, leaving aside any in which it goes back.", "The remaining notes are on the crystal's structure and ground state.", "Only estimates put some other structures of this formula higher, so one may still be lower. They rest partly on a stored DFT result in VASP's r²SCAN+D3, shifted by a fit to the scale of our DFT code's r²SCAN, and partly on a structure that a learned potential relaxed, and DFT didn't.", "Without spin–orbit coupling, a narrow gap in r²SCAN of a compound of Sb, Te, Hg or Tl can be too wide as well as too narrow."]}, "run_times": {"this_property": ["The learned potential PET-OMat, relaxations of a supercell with an antisite pair (72 atoms, 1 defect position): 33 s on 16 vCPUs (AMD EPYC).", "Our DFT code, r²SCAN relaxation in a fixed cell, 2 runs (72 atoms, 4 k-points): 23 s (4 steps) and 44 s (8 steps) on 16 vCPUs (AMD EPYC).", "Our DFT code, r²SCAN single point, 3 runs (72 atoms): from 26 s (4 k-points, spin-polarised) to 48 s (16 k-points) on 16 vCPUs (AMD EPYC), summing to 1.9 min.", "Our DFT code, r²SCAN single point, 2 runs (12 atoms): 8 s (24 k-points) and 24 s (96 k-points) on 4 vCPUs (AMD EPYC).", "Together these used 60 vCPU-minutes.", "Its runs, timed or not, include those on the perfect crystal."]}}